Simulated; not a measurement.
{"formula": "C18H10Cr2O6", "space_group": "P2_1/c", "property": "Bader charges", "method": {"name": "r²SCAN+rVV10, with Bader's analysis of the density", "program": "our DFT code", "known_error": "In our tests on over 100 crystals, our DFT code's and VASP's mean charges of an element differed by 0.01 e in the median, and by about 0.3 e at most, in perchlorates, where our DFT code's match a calculation with all the electrons."}, "notes": ["Sites are numbered by element in the order of the structure's list, and are given only where an element's atoms differ by 0.05 e or more.", "A Bader charge is not an oxidation state: in a salt it's usually smaller, and in an alloy it also counts how the atoms share the space.", "Our own script averages the atoms' charges, and gives any maximum of the density on a bond between two like atoms of a non-metal or metalloid to those atoms.", "The remaining notes are on the crystal's structure and ground state.", "In a crystal of molecules, the gap in r²SCAN+rVV10 was typically 35 to 45% narrower than by G₀W₀ in our tests."], "values": {"mean_charges_e": {"Cr": 1.19, "H": 0.12, "C": 0.21, "O": -1.23}, "charges_of_unlike_sites_e": {"C1": -0.08, "C2": -0.11, "C3": 0.84, "C4": -0.12, "C5": -0.11, "C6": -0.11, "C7": -0.12, "C8": 0.86, "C9": 0.86}, "mean_basin_volumes_Å3": {"Cr": 9.0, "H": 5.6, "C": 10.4, "O": 19.5}}, "structure": {"cell": {"a": 10.668, "b": 10.46, "c": 7.113, "beta": 106.2}, "sites": [["Cr", "4e", 0.2405, 0.0166, 0.4203], ["H", "4e", 0.0318, 0.6822, 0.8191], ["H", "4e", 0.1458, 0.1189, 0.7514], ["H", "4e", 0.2525, 0.7304, 0.4273], ["H", "4e", 0.3678, 0.0333, 0.8493], ["H", "4e", 0.4248, 0.6639, 0.1937], ["C", "4e", 0.067, 0.5264, 0.0318], ["C", "4e", 0.1016, 0.637, 0.9402], ["C", "4e", 0.1363, 0.0858, 0.1963], ["C", "4e", 0.1654, 0.0326, 0.6816], ["C", "4e", 0.2283, 0.6867, 0.0007], ["C", "4e", 0.2939, 0.5168, 0.2395], ["C", "4e", 0.3262, 0.6268, 0.1511], ["C", "4e", 0.3265, 0.1688, 0.4726], ["C", "4e", 0.3495, 0.5334, 0.778], ["O", "4e", 0.0725, 0.1315, 0.0525], ["O", "4e", 0.3818, 0.235, 0.0094], ["O", "4e", 0.4166, 0.5683, 0.6854]], "relaxed_in": "r²SCAN+rVV10", "starting_structure": "a measured one from the Crystallography Open Database"}, "ground_state": {"method": "r²SCAN+rVV10", "program": "our DFT code", "energy_above_hull_meV_per_atom": 374, "magnetic_order": "none"}, "run_times": {"this_property": ["Our DFT code, r²SCAN+rVV10 single point with Bader charges (72 atoms, 60 k-points): 69 s on 16 vCPUs (Intel Xeon)."]}}